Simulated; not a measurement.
{"formula": "TaNb2Te4Se2", "space_group": "P3m1", "property": "electric field gradients and quadrupole couplings", "method": {"name": "r²SCAN+rVV10", "program": "dft", "known_error": "In our tests on 74 crystals, none a known magnet or with a U, 83 quadrupole couplings lay typically 10% from the measured ones, but small ones can be far off, and in four salts with nearly degenerate d orbitals Fe's Mössbauer splittings were mostly 1.6 to 3 times too large."}, "notes": ["The gradients are for atoms at rest. Vzz is the tensor's principal value of largest size. A coupling is the size of eQVzz/h, for the isotope's tabulated quadrupole moment Q (Stone, IAEA, INDC(NDS)-0833, 2021). A site's number counts its element's sites in the structure's order.", "Spin–orbit coupling is left out, which can move the gradients at and beside Ta and Te. In our tests it moved some heavy elements' by next to nothing, and Bi's in Bi₂Se₃ by over half.", "The gradients are those of the magnetic state, whose order, uneven filling of the orbitals or slight distortion can give a site a gradient or an asymmetry that the structure's symmetry forbids. Where it makes a site's atoms differ, the largest is given. An NQR line leaves out the hyperfine field of that order, which would split it.", "The remaining notes are on the crystal's structure and ground state.", "r²SCAN+rVV10 can give a metal moments that are too large, or that the real one lacks, and can choose the wrong order."], "caution": "The crystal's structure or ground state is in some doubt; see the notes after the results.", "structure": {"cell": {"a": 3.603, "c": 21.283}, "sites": [["Ta", "1a", 0, 0, 0], ["Nb", "1a", 0, 0, 0.3474], ["Nb", "1b", "1/3", "2/3", 0.6815], ["Te", "1a", 0, 0, 0.5941], ["Te", "1a", 0, 0, 0.769], ["Te", "1b", "1/3", "2/3", 0.2598], ["Te", "1b", "1/3", "2/3", 0.4347], ["Se", "1b", "1/3", "2/3", 0.0762], ["Se", "1b", "1/3", "2/3", 0.9237]], "relaxed_in": "r²SCAN+rVV10", "starting_structure": "a calculated one from the Alexandria database"}, "values": {"sites": {"Ta": {"Vzz_1e21_V_per_m2": -16.9, "asymmetry": 0.0, "isotope": "181Ta", "quadrupole_coupling_size_MHz": 1295, "highest_NQR_line_MHz": 278}, "Nb1": {"Vzz_1e21_V_per_m2": -7.61, "asymmetry": 0.0, "Vzz_axis": "along c", "isotope": "93Nb", "quadrupole_coupling_size_MHz": 58.9, "highest_NQR_line_MHz": 9.81}, "Nb2": {"Vzz_1e21_V_per_m2": -7.66, "asymmetry": 0.0, "Vzz_axis": "along c", "isotope": "93Nb", "quadrupole_coupling_size_MHz": 59.3, "highest_NQR_line_MHz": 9.88}, "Te1": {"Vzz_1e21_V_per_m2": -11.3, "asymmetry": 0.0}, "Te2": {"Vzz_1e21_V_per_m2": -12.9, "asymmetry": 0.0}, "Te3": {"Vzz_1e21_V_per_m2": -13.7, "asymmetry": 0.0}, "Te4": {"Vzz_1e21_V_per_m2": -11.3, "asymmetry": 0.0}, "Se1": {"Vzz_1e21_V_per_m2": -9.02, "asymmetry": 0.0}, "Se2": {"Vzz_1e21_V_per_m2": -8.41, "asymmetry": 0.0}}}, "ground_state": {"method": "r²SCAN+rVV10", "program": "dft", "energy_above_hull_meV_per_atom": 40, "magnetic_order": "antiferromagnetic", "kind_of_order_is_decided_in_this_method": false}, "notes_on_the_results": {"notes": ["By Löwdin's projections, Nb1's d orbitals hold 4.32 electrons, and dxy + dx²−y² − (dxz + dyz)/2 − dz² is −0.08, with z along the axis of Vzz; Nb2's d orbitals hold 4.32 electrons, and dxy + dx²−y² − (dxz + dyz)/2 − dz² is −0.08, with z along the axis of Vzz. These counts move charge from anions to cations, so they compare only between sites with like neighbours, and to about 0.03 electron. A positive imbalance makes Vzz more positive, but uneven p orbitals, which aren't counted, often outweigh it.", "At Ta, Te1, Te2, Te3, Te4, Se1 and Se2, a coarser mesh of k-points may change the gradient by up to a quarter, or by 0.04 × 10²¹ V/m² where it is small.", "The remaining notes are on the crystal's structure and ground state.", "The magnetic order is undecided, since the lowest states are too close to rank with confidence."]}, "run_times": {"this_property": ["r²SCAN+rVV10 single point with electric field gradients, 2 runs (18 atoms, spin-polarised): 98 s (225 k-points) and 2.6 min (576 k-points) on 16 vCPUs (AMD EPYC).", "r²SCAN+rVV10 single point (18 atoms, 225 k-points, spin-polarised): 1.8 min on 16 vCPUs (AMD EPYC).", "Together these used 97 vCPU-minutes."]}}